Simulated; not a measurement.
{"formula": "YCo3O6", "space_group": "C2/m", "property": "surface energy and band edges", "of": {"face": "(1 0 -1)", "termination": "3 O, with YCo3 at 0.16 Å beneath it as cut"}, "method": {"name": "r²SCAN+U (U = 2.3 eV on Co) on a slab, with HSE06 for the band edges that are marked so", "program": "dft", "known_error": "In our tests on ten faces, ionisation energies were on average 0.4 eV off in HSE06 and 0.8 in r²SCAN, and up to 1.1 and 1.7 too low (MgO), and seven faces' affinities 0.3 and 0.4 eV off on average, and up to 0.9 and 1.2; the surface energy is untested. No slab in those tests had a U."}, "notes": ["The slab has no spin, so any moment that Co would take up at the face is left out.", "The band edges are the crystal's own, and leave out the face's states in the gap.", "The cut breaks 11.5 Co–O (1.91 to 1.92 Å) and 3.8 Y–O (2.28 Å) bonds per nm², for the two new faces together.", "With a U, the d or f electrons at a face may have several states, and no other was sought.", "The slab is bare and stoichiometric. A learned potential (PET-OMat) chose its cut and starting positions, from which r²SCAN+U relaxed it, with its middle held. A reconstruction may have been missed.", "The remaining notes are on the crystal's structure and ground state.", "In a compound of low-spin Fe, Co or Ni without moments, the gap in r²SCAN+U can be too wide as well as too narrow."], "caution": "Some of these results are doubtful; see the notes after them.", "structure": {"cell": {"a": 4.877, "b": 8.441, "c": 5.483, "beta": 107.16}, "sites": [["Y", "2a", 0, 0, 0], ["Co", "2d", 0, 0.5, 0.5], ["Co", "4h", 0, 0.1685, 0.5], ["O", "4i", 0.2269, 0, 0.6914], ["O", "8j", 0.2325, 0.335, 0.6935]], "relaxed_in": "r²SCAN+U (U = 2.3 eV on Co)", "starting_structure": "a guess, made by putting other elements into another crystal's structure, and relaxing or resizing it with learned potentials", "slab": {"atoms": 80, "thickness_A": 16.6, "surface_cell": {"a": 6.17, "b": 8.44, "gamma": 90.0}}}, "values": {"surface_energy_J_per_m2": 1.47, "ionisation_energy_eV": 5.85, "electron_affinity_eV": 3.02, "ionisation_energy_hse06_eV": 6.58, "electron_affinity_hse06_eV": 2.41, "gap_at_face_eV": 1.95, "filled_surface_states_above_valence_top_eV": 0.47, "empty_surface_states_below_conduction_bottom_eV": 0.41, "tensile_surface_stress_averaged_over_directions_N_per_m": 1.2, "outer_atoms_move_out_from_slab_middle_A": {"O": -0.01}}, "ground_state": {"method": "r²SCAN+U", "program": "dft", "energy_above_hull_meV_per_atom": 20, "magnetic_order": "none"}, "notes_on_the_results": {"notes": ["The band edges in HSE06 rest on its gap for the crystal, of 4.16 eV. If this gap lies between the filled and the empty d levels of Co, HSE06 may overstate it, since in pyrite it sets such levels over 1 eV farther apart than GW does (Zhang and Jiang, 2021, Front. Chem. 9, 747972)."]}, "run_times": {"this_property": ["The learned potential PET-OMat, first guess at the structure, which DFT may not use (10 atoms): 7 s on 4 vCPUs (Intel Xeon).", "The learned potential PET-OMat, screening and relaxations of candidate slabs, 3 runs (at most 128 atoms): from 53 s (1 face) to 7.4 min (15 faces) on 16 vCPUs (AMD EPYC), summing to 9.6 min.", "r²SCAN+U relaxation in a fixed cell, 6 runs (cell with vacuum): from 13 s (30 atoms, 12 k-points, 6 steps) to 37 s (80 atoms, 6 k-points, 5 steps) on 16 vCPUs (AMD EPYC), summing to 2.2 min.", "r²SCAN+U single point, 5 runs (cell with vacuum): from 17 s (50 atoms, 20 k-points) to 28 s (80 atoms, 9 k-points) on 16 vCPUs (AMD EPYC), summing to 1.8 min.", "r²SCAN+U single point, 7 runs: from 9 s (10 atoms, 108 k-points) to 25 s (30 atoms, 20 k-points, cell with vacuum) on 4 vCPUs (AMD EPYC), summing to 1.9 min.", "r²SCAN+U single point with band energies, 3 runs (cell with vacuum): from 38 s (50 atoms, 20 k-points, bands at 38 k-points) to 58 s (80 atoms, 9 k-points, bands at 20 k-points) on 16 vCPUs (AMD EPYC), summing to 2.5 min.", "r²SCAN+U single point with band energies, 2 runs (10 atoms, bands at 1 k-point): 7 s (63 k-points) and 8 s (100 k-points) on 4 vCPUs (AMD EPYC).", "HSE06 single point with band energies (10 atoms, 100 k-points, bands at 10 k-points): 13 s on 16 vCPUs (AMD EPYC).", "HSE06 single point, 3 runs (cell with vacuum): from 17 s (30 atoms, 9 k-points) to 69 s (50 atoms, 4 k-points) on 16 vCPUs (AMD EPYC), summing to 2.2 min.", "Together these used 5.1 vCPU-hours.", "These runs were for 3 cuts of its faces together."]}}